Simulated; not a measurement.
{"formula": "Ba2CuZnCr2F14", "space_group": "C2/c", "property": "magnetic ground state among collinear orders", "method": {"name": "r²SCAN+U (U = 3 eV on Cu and 1 eV on Cr)", "program": "dft", "known_error": "On oxides and halides with a U in our tests, it told rightly whether a magnet has a net moment or is an antiferromagnet in 158 of 184, missed measured ordered moments by 0.3 μB on average, and gave an order to 10 of 11 that really have none. Its competing phases and elements may have used any of our builds. Put on one zero, their energies agreed within 0.13 meV per atom in nine of ten, but about one magnetic run in fifty ended in another state."}, "notes": ["The moments are spins alone, and a site's is that within a sphere whose radius is about 0.4 of its atom's shortest bond.", "A label such as F2 counts that element's sites, in the structure's order.", "In our tests on five chlorides and bromides, the gap in r²SCAN with a U was up to 1.5 eV too narrow. We have tested no fluoride, whose gap may be several eV too narrow."], "caution": "Some of these results are doubtful; see the notes after them.", "structure": {"cell": {"a": 13.933, "b": 5.177, "c": 14.393, "beta": 91.14}, "sites": [["Ba", "8f", 0.1862, 0.4359, 0.1201], ["Cu", "4a", 0, 0, 0], ["Zn", "4e", 0, 0.9481, 0.25], ["Cr", "8f", 0.1186, 0.4922, 0.3734], ["F", "8f", 0.0053, 0.3873, 0.6629], ["F", "8f", 0.0516, 0.0655, 0.1219], ["F", "8f", 0.0764, 0.3108, 0.4827], ["F", "8f", 0.1111, 0.1989, 0.291], ["F", "8f", 0.1343, 0.2125, 0.9527], ["F", "8f", 0.1694, 0.3034, 0.7759], ["F", "8f", 0.2462, 0.4105, 0.4107]], "relaxed_in": "r²SCAN+U (U = 3 eV on Cu and 1 eV on Cr)", "starting_structure": "a calculated one from the Materials Project"}, "values": {"magnetic_order": "ferrimagnetic", "kind_of_order_is_decided_in_this_method": false, "net_moment_μB_per_formula_unit": 5.0, "magnetisation_T": 0.22, "site_moments_μB": {"Cu": -0.8, "Cr": 2.39, "F2": -0.05}, "list_of_orders": [{"order": "the ground state's order (spins opposed in all of the Cr–Cu pairs at 3.56 Å, none of the Cr–Cr pairs at 4.80 Å and all of the Cr–Cu pairs at 5.58 Å)", "energy_meV_per_magnetic_atom": -6.1}, {"order": "spins opposed in all of the Cr–Cu pairs at 3.56 Å, none of the Cr–Cr pairs at 4.80 Å and none of the Cr–Cu pairs at 5.58 Å", "energy_meV_per_magnetic_atom": -6.1}, {"order": "spins opposed in all of the Cr–Cu pairs at 3.56 Å, all of the Cr–Cr pairs at 4.80 Å and none of the Cr–Cu pairs at 5.58 Å", "energy_meV_per_magnetic_atom": -6.1}, {"order": "parallel spins", "energy_meV_per_magnetic_atom": 0}]}, "ground_state": {"method": "r²SCAN+U", "program": "dft", "energy_above_hull_meV_per_atom": 16}, "notes_on_the_results": {"notes": ["By their coarse meshes of k-points, the list's energies can be several meV off.", "The magnetic order is undecided, since the lowest states are too close to rank with confidence. One of them has opposed spins and no net moment, and the values are for another. Spins are opposed in all of the Cr–Cu pairs at 3.56 Å and in all at 3.62 Å.", "This is the lowest state found from 20 collinear starts. The list's distances and energies, per Cu or Cr atom, are from rougher runs with fewer k-points, on the structure relaxed from parallel spins. With the full k-points, and relaxed only where that promised a gain, this state lies 6.1 meV per Cu or Cr atom below parallel spins. Relaxing this order promised next to no gain, so its structure is the one to which the parallel start relaxed. The list leaves out further states, from −6.1 up.", "The electrons with a U may settle in several states, and this is the lowest that a search found in this cell."]}}